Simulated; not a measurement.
{"formula": "InGaS3", "space_group": "P1", "property": "electric field gradients and quadrupole couplings", "method": {"name": "r²SCAN+rVV10", "program": "dft", "known_error": "In our tests on 74 crystals, 83 quadrupole couplings of various elements lay typically 10% from the measured ones, and within 25% four times in five, though small ones can be far off."}, "notes": ["The gradients are for atoms at rest. Vzz is the tensor's principal value of largest size. A coupling is the size of eQVzz/h, for the isotope's tabulated quadrupole moment Q (Stone, IAEA, INDC(NDS)-0833, 2021). A site's number counts its element's sites in the structure's order.", "Spin–orbit coupling is left out, which can move the gradients at and beside In. In our tests it moved some heavy elements' by next to nothing, and Bi's in Bi₂Se₃ by over half."], "caution": "Some of these results are doubtful; see the notes after them.", "values": {"sites": {"In1": {"Vzz_1e21_V_per_m2": -5.29, "asymmetry": 0.7, "isotope": "115In", "quadrupole_coupling_size_MHz": 98.7, "highest_NQR_line_MHz": 15.8}, "In2": {"Vzz_1e21_V_per_m2": -1.82, "asymmetry": 0.31, "isotope": "115In", "quadrupole_coupling_size_MHz": 34.0, "highest_NQR_line_MHz": 5.63}, "In3": {"Vzz_1e21_V_per_m2": -6.72, "asymmetry": 0.92, "isotope": "115In", "quadrupole_coupling_size_MHz": 125, "highest_NQR_line_MHz": 19.4}, "In4": {"Vzz_1e21_V_per_m2": 5.59, "asymmetry": 0.94, "isotope": "115In", "quadrupole_coupling_size_MHz": 104, "highest_NQR_line_MHz": 16.1}, "In5": {"Vzz_1e21_V_per_m2": -1.55, "asymmetry": 0.15, "isotope": "115In", "quadrupole_coupling_size_MHz": 29.0, "highest_NQR_line_MHz": 4.83}, "Ga1": {"Vzz_1e21_V_per_m2": 7.79, "asymmetry": 0.94, "Vzz_axis": "towards a neighbouring S", "isotope": "69Ga", "quadrupole_coupling_size_MHz": 32.2, "highest_NQR_line_MHz": 18.3}, "Ga2": {"Vzz_1e21_V_per_m2": -4.76, "asymmetry": 0.03, "Vzz_axis": "towards a neighbouring S", "isotope": "69Ga", "quadrupole_coupling_size_MHz": 19.7, "highest_NQR_line_MHz": 9.85}, "Ga3": {"Vzz_1e21_V_per_m2": -6.65, "asymmetry": 0.02, "Vzz_axis": "towards a neighbouring S", "isotope": "69Ga", "quadrupole_coupling_size_MHz": 27.5, "highest_NQR_line_MHz": 13.8}, "Ga4": {"Vzz_1e21_V_per_m2": 6.54, "asymmetry": 0.94, "Vzz_axis": "at 87° to its shortest bond (to S)", "isotope": "69Ga", "quadrupole_coupling_size_MHz": 27.1, "highest_NQR_line_MHz": 15.4}, "Ga5": {"Vzz_1e21_V_per_m2": 6.25, "asymmetry": 0.99, "isotope": "69Ga", "quadrupole_coupling_size_MHz": 25.8, "highest_NQR_line_MHz": 14.9}, "S1": {"Vzz_1e21_V_per_m2": -8.54, "asymmetry": 0.78, "isotope": "33S", "quadrupole_coupling_size_MHz": 14.3, "highest_NQR_line_MHz": 7.86}, "S2": {"Vzz_1e21_V_per_m2": 8.38, "asymmetry": 0.09, "isotope": "33S", "quadrupole_coupling_size_MHz": 14.1, "highest_NQR_line_MHz": 7.04}, "S3": {"Vzz_1e21_V_per_m2": -7.01, "asymmetry": 0.11, "isotope": "33S", "quadrupole_coupling_size_MHz": 11.8, "highest_NQR_line_MHz": 5.89}, "S4": {"Vzz_1e21_V_per_m2": 9.63, "asymmetry": 0.13, "isotope": "33S", "quadrupole_coupling_size_MHz": 16.2, "highest_NQR_line_MHz": 8.11}, "S5": {"Vzz_1e21_V_per_m2": -4.39, "asymmetry": 0.17, "isotope": "33S", "quadrupole_coupling_size_MHz": 7.37, "highest_NQR_line_MHz": 3.7}, "S6": {"Vzz_1e21_V_per_m2": -7.21, "asymmetry": 0.6, "isotope": "33S", "quadrupole_coupling_size_MHz": 12.1, "highest_NQR_line_MHz": 6.4}, "S7": {"Vzz_1e21_V_per_m2": -6.81, "asymmetry": 0.08, "isotope": "33S", "quadrupole_coupling_size_MHz": 11.4, "highest_NQR_line_MHz": 5.72}, "S8": {"Vzz_1e21_V_per_m2": -15.2, "asymmetry": 0.69, "isotope": "33S", "quadrupole_coupling_size_MHz": 25.4, "highest_NQR_line_MHz": 13.7}, "S9": {"Vzz_1e21_V_per_m2": -7.54, "asymmetry": 0.09, "isotope": "33S", "quadrupole_coupling_size_MHz": 12.6, "highest_NQR_line_MHz": 6.33}, "S10": {"Vzz_1e21_V_per_m2": -4.98, "asymmetry": 0.22, "isotope": "33S", "quadrupole_coupling_size_MHz": 8.36, "highest_NQR_line_MHz": 4.21}, "S11": {"Vzz_1e21_V_per_m2": 8.38, "asymmetry": 0.13, "isotope": "33S", "quadrupole_coupling_size_MHz": 14.1, "highest_NQR_line_MHz": 7.05}, "S12": {"Vzz_1e21_V_per_m2": -8.63, "asymmetry": 0.74, "isotope": "33S", "quadrupole_coupling_size_MHz": 14.5, "highest_NQR_line_MHz": 7.87}, "S13": {"Vzz_1e21_V_per_m2": -12.9, "asymmetry": 0.69, "isotope": "33S", "quadrupole_coupling_size_MHz": 21.7, "highest_NQR_line_MHz": 11.7}, "S14": {"Vzz_1e21_V_per_m2": -12.3, "asymmetry": 0.73, "isotope": "33S", "quadrupole_coupling_size_MHz": 20.6, "highest_NQR_line_MHz": 11.2}, "S15": {"Vzz_1e21_V_per_m2": 3.03, "asymmetry": 0.36, "isotope": "33S", "quadrupole_coupling_size_MHz": 5.08, "highest_NQR_line_MHz": 2.59}}}, "structure": {"cell": {"a": 6.621, "b": 6.616, "c": 15.142, "alpha": 82.13, "beta": 86.29, "gamma": 60.07}, "sites": [["In", "1a", 0, 0, 0], ["In", "1a", 0.0091, 0.5906, 0.264], ["In", "1a", 0.3469, 0.3472, 0.9921], ["In", "1a", 0.6628, 0.6847, 0.0001], ["In", "1a", 0.6723, 0.2617, 0.2645], ["Ga", "1a", 0.0199, 0.4212, 0.7505], ["Ga", "1a", 0.3372, 0.9304, 0.249], ["Ga", "1a", 0.3379, 0.7536, 0.6862], ["Ga", "1a", 0.6941, 0.8367, 0.556], ["Ga", "1a", 0.9822, 0.1927, 0.5559], ["S", "1a", -0.0007, 0.1048, 0.7134], ["S", "1a", 0.0096, 0.6334, 0.1009], ["S", "1a", 0.0376, 0.2099, 0.3242], ["S", "1a", 0.3306, 0.9848, 0.1016], ["S", "1a", 0.3356, 0.7121, 0.9119], ["S", "1a", 0.3377, 0.8529, 0.532], ["S", "1a", 0.3399, 0.6034, 0.3256], ["S", "1a", 0.3582, 0.4082, 0.7246], ["S", "1a", 0.6438, 0.9073, 0.3214], ["S", "1a", 0.6721, 0.0328, 0.9122], ["S", "1a", 0.6741, 0.3121, 0.101], ["S", "1a", 0.6777, 0.7643, 0.7134], ["S", "1a", 0.6825, 0.1749, 0.5033], ["S", "1a", 0.9959, 0.5193, 0.5048], ["S", "1a", 0.9999, 0.3695, 0.9123]], "relaxed_in": "r²SCAN+rVV10", "starting_structure": "a calculated one from the Alexandria database"}, "ground_state": {"method": "r²SCAN+rVV10", "program": "dft", "energy_above_hull_meV_per_atom": 51, "magnetic_order": "none"}, "notes_on_the_results": {"notes": ["By Löwdin's projections, Ga1's p orbital along the axis of Vzz holds 0.51 electrons, and the two across it 0.56 each on average; Ga3's p orbital along the axis of Vzz holds 0.57 electrons, and the two across it 0.52 each on average; Ga4's p orbital along the axis of Vzz holds 0.52 electrons, and the two across it 0.57 each on average. These counts move charge from anions to cations, so they compare only between sites with like neighbours, and to about 0.03 electron. In our tests an imbalance of under 0.2 electron followed the gradient poorly.", "Where the asymmetry is near 1, Vzz's sign and axis say little.", "The remaining notes are on the crystal's structure and ground state.", "The crystal lies 51 meV per atom above another structure of this formula, one from the Materials Project in space group Cmc2_1.", "At its size, the gap in r²SCAN+rVV10 is typically 20 to 40% too narrow, by our tests, and can be under half the real one."]}, "run_times": {"this_property": ["r²SCAN+rVV10 single point with electric field gradients (25 atoms, 72 k-points): 35 s on 16 vCPUs (AMD EPYC).", "r²SCAN+rVV10 single point (25 atoms, 72 k-points): 72 s on 16 vCPUs (Intel Xeon).", "Together these used 29 vCPU-minutes."]}}